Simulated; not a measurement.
{"formula": "LaY2Pd", "space_group": "P4/mmm", "property": "magnetic ground state among collinear orders", "method": {"name": "r²SCAN", "program": "dft", "known_error": "On metals with no moment on V to Ni or in an f shell in our tests, it told rightly whether a magnet has a net moment or is an antiferromagnet in 4 of 7, gave moments to 7 of 18 that have no magnetic order, and made weak magnets' moments several times too large. Its competing phases and elements may have used any of our builds. Put on one zero, their energies agreed within 0.13 meV per atom in nine of ten, but about one magnetic run in fifty ended in another state."}, "notes": ["The moments are spins alone, and a site's is that within a sphere whose radius is about 0.4 of its atom's shortest bond."], "caution": "Some of these results are doubtful; see the notes after them.", "values": {"magnetic_order": "antiferromagnetic", "kind_of_order_is_decided_in_this_method": true, "net_moment_μB_per_formula_unit": 0.0, "site_moments_μB": {"Y": [0.25, -0.25]}, "list_of_orders": [{"order": "the ground state's order (spins opposed in all of the Y–Y pairs at 3.31 Å)", "energy_meV_per_magnetic_atom": -17.9}, {"order": "no moments", "energy_meV_per_magnetic_atom": 0}]}, "structure": {"cell": {"a": 3.606, "c": 8.658}, "sites": [["La", "1a", 0, 0, 0], ["Y", "2h", 0.5, 0.5, 0.3083], ["Pd", "1b", 0, 0, 0.5]], "relaxed_in": "r²SCAN", "starting_structure": "a calculated one from the Alexandria database"}, "ground_state": {"method": "r²SCAN", "program": "dft", "energy_above_hull_meV_per_atom": 52}, "notes_on_the_results": {"notes": ["By their coarse meshes of k-points, the list's energies can be several meV off.", "Another structure of this formula, one from Alexandria in space group Pnma, lies 41 meV per atom below the crystal.", "Spins are opposed in all of the Y–Y pairs at 3.32 Å and in none at 3.61 Å. The spins form alternating (001) layers, 3.3 to 5.3 Å apart. DFT often gives a metal weak moments that the real one lacks, so this one's may not be real.", "This is the lowest state found from 11 collinear starts. The list's distances and energies, per Y, are from rougher runs with fewer k-points, on the structure relaxed from parallel spins. With the two compared states relaxed and with the full k-points, this state lies 31 meV per Y below the state without moments."]}}